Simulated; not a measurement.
{"formula": "HfZr2Se6", "space_group": "P-3m1", "property": "effective masses", "method": {"name": "r²SCAN+rVV10 without spin–orbit coupling or phonons, as the bare bands' conductivity masses, averaged over each edge's carriers at 300 K", "program": "The DFT code and BoltzTraP2 26.3.1", "known_error": "In our tests against HSE06 with spin–orbit coupling, r²SCAN's mean masses were 8% off for the electrons of 12 semiconductors and 13% off for the holes of nine, which were mostly too light."}, "notes": ["A carrier's mass is the harmonic mean over directions.", "The distance to the next band is the least at one k-point, among the states within 0.1 eV of the edge.", "Coordinates of k are in the reciprocal axes of the conventional cell.", "The remaining notes are on the crystal's structure and ground state.", "With spin–orbit coupling a gap in r²SCAN+rVV10 is usually too narrow, so it needn't be nearer the real one than the gap without."], "caution": "The crystal's structure or ground state is in some doubt; see the notes after the results.", "structure": {"cell": {"a": 3.776, "c": 18.574}, "sites": [["Hf", "1a", 0, 0, 0], ["Zr", "2c", 0, 0, 0.3333], ["Se", "2d", "1/3", "2/3", 0.0834], ["Se", "2d", "1/3", "2/3", 0.418], ["Se", "2d", "1/3", "2/3", 0.7515]], "relaxed_in": "r²SCAN+rVV10", "starting_structure": "a calculated one, made by putting other elements into a structure from the Materials Project or the Crystallography Open Database and relaxing it with the learned potential PET-OMat"}, "values": {"electron_mass_mₑ": 0.6, "electron_masses_by_direction_mₑ": {"in the ab plane": 0.42, "along c": 3.6}, "electron_density_of_states_mass_mₑ": 1.9, "effective_density_of_conduction_states_at_300_K_per_cm3": 6.4e+19, "conduction_bottom_at": "L", "distance_to_the_next_conduction_band_eV": 0.07, "hole_mass_mₑ": 0.54, "hole_masses_by_direction_mₑ": {"in the ab plane": 1.4, "along c": 0.24}, "hole_density_of_states_mass_mₑ": 2.0, "effective_density_of_valence_states_at_300_K_per_cm3": 7e+19, "valence_top_at": "near k = (0.03, 0.03, 0)", "distance_to_the_next_valence_band_eV": 0.0}, "ground_state": {"method": "r²SCAN+rVV10", "program": "dft", "energy_above_hull_meV_per_atom": 1, "magnetic_order": "none"}, "notes_on_the_results": {"notes": ["The remaining notes are on the crystal's structure and ground state.", "The crystal's relaxation moved far from the starting structure.", "At its size, the gap in r²SCAN+rVV10 is typically 20 to 40% too narrow, by our tests, and can be under half the real one."]}, "run_times": {"this_property": ["r²SCAN+rVV10 single point with band energies, 2 runs (9 atoms, 144 k-points): 12 s (bands at 38 k-points) and 16 s (bands at 1 k-point) on 4 vCPUs (AMD EPYC).", "r²SCAN+rVV10 single point with band energies, 5 runs (9 atoms, 144 k-points): from 14 s (bands at 168 k-points) to 21 s (bands at 252 k-points) on 16 vCPUs (AMD EPYC), summing to 85 s.", "BoltzTraP2, band interpolation and Boltzmann transport (9 atoms, 10 bands, 671 irreducible k-points): 24 s on 4 vCPUs (AMD EPYC).", "Together these used 26 vCPU-minutes."]}}